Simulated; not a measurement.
{"formula": "GeS", "space_group": "P3m1", "property": "lattice thermal conductivity", "of": {"temperature_K": 600}, "method": {"name": "the phonons' Boltzmann equation with three-phonon, four-phonon and isotope scattering, and wave-like tunnelling between branches, on forces from r²SCAN+rVV10", "program": "The DFT code, phono3py 4.13 and FourPhonon 1.3, with our own scripts for the force constants", "known_error": "In our test of r²SCAN+rVV10 near 300 K on 14 crystals of layers or chains, and none of molecules, it was typically a factor of 1.4 from the measured value, and mostly too high."}, "notes": ["The conductivity is a mean over directions, for the perfect lattice as it is at 0 K, whether or not that survives to this temperature.", "The force constants were fitted to the forces in 104 randomly displaced supercells, with Born charges found by perturbation theory with r²SCAN.", "Across weak bonds the value is the least sure: in three layered crystals, other random supercells moved it by 11 to 24%, and the ratio of the best direction to the worst by up to 37%.", "The strongest bonds set the cubic forces' share, which says little of a loosely held atom.", "The carriers' medians are weighted by the heat that each mode carries, and that of the free path needn't be the product of the other two. These medians follow whichever modes still carry the heat, so more scattering can raise them.", "The carriers' speed along a direction is only its part that way, and the figures that name no direction are of the mean.", "Branches are counted from the lowest at each wavevector.", "The phonons' mesh has 10,051 wavevectors, and a listed mode's share of the heat is that of all its equivalent wavevectors together. The modes nearest Γ also stand for the longer waves that the mesh misses, so their shares, and those of the lowest frequencies, depend on the mesh. The four-phonon rates are sampled at random, so the lifetime and share of a mode that is scattered mostly that way can be far off.", "Tunnelling between branches is in the conductivity, and is left out of the shares of the heat and of the medians.", "The grains' walls are taken to scatter every phonon. The values by axis within one grain include tunnelling.", "Wavevectors q are in the reciprocal axes of the conventional cell."], "caution": "The crystal's structure or ground state is in some doubt; see the notes after the results.", "values": {"conductivity_W_per_m_K": 4.5, "conductivity_by_axis_W_per_m_K": {"a": 6.2, "b": 6.2, "c": 1.3}, "isotopically_pure_conductivity_W_per_m_K": 4.6, "conductivity_in_100_nm_grains_W_per_m_K": 3.5, "conductivity_by_axis_within_one_100_nm_grain_W_per_m_K": {"a": 4.8, "b": 4.8, "c": 1.0}, "frequency_below_which_heat_is_carried_in_100_nm_grains_cm-1": {"50%": 71, "90%": 113}, "percent_of_heat_by_the_lowest_three_branches_in_100_nm_grains": 95, "lattice_thermal_diffusivity_mm2_per_s": 2.7, "isochoric_heat_capacity_MJ_per_m3_K": 1.71, "heat_carriers": {"median_free_path_nm": 13, "median_speed_km_per_s": 2.4, "median_lifetime_ps": 4.5, "percent_of_heat_capacity_that_carries_half_the_heat": 3.6}, "heat_carriers_along_the_best_direction": {"median_speed_km_per_s": 2.2, "median_lifetime_ps": 4.5, "percent_of_heat_capacity_that_carries_half_the_heat": 2.1}, "heat_carriers_along_the_worst_direction": {"median_speed_km_per_s": 1.2, "median_lifetime_ps": 5.0, "percent_of_heat_capacity_that_carries_half_the_heat": 1.3}, "frequency_below_which_heat_is_carried_cm-1": {"50%": 63, "90%": 109}, "percent_of_heat_by_frequency_cm-1": {"0 to 20": 8, "20 to 40": 18, "40 to 60": 18, "60 to 80": 21, "80 to 100": 17, "100 to 120": 11, "120 to 140": 2, "over 140": 4}, "percent_of_heat_by_branch": {"1": 17, "2": 38, "3": 41, "4": 1, "5": 1, "6": 1}, "modes_that_carry_the_most_heat": [{"branch": 3, "at": "q = (1/23, 0, 0)", "equivalent_wavevectors": 6, "frequency_cm-1": 24, "speed_km_per_s": 4.9, "lifetime_ps": 72, "percent_of_heat": 4.4}, {"branch": 2, "at": "q = (1/23, 0, 0)", "equivalent_wavevectors": 6, "frequency_cm-1": 15, "speed_km_per_s": 3.0, "lifetime_ps": 100, "percent_of_heat": 2.3}, {"branch": 3, "at": "q = (1/23, 0, 1/19)", "equivalent_wavevectors": 6, "frequency_cm-1": 26, "speed_km_per_s": 4.6, "lifetime_ps": 42, "percent_of_heat": 1.8}, {"branch": 3, "at": "q = (0, 1/23, 1/19)", "equivalent_wavevectors": 6, "frequency_cm-1": 26, "speed_km_per_s": 4.7, "lifetime_ps": 40, "percent_of_heat": 1.8}, {"branch": 2, "at": "q = (1/23, 0, 1/19)", "equivalent_wavevectors": 6, "frequency_cm-1": 15, "speed_km_per_s": 2.8, "lifetime_ps": 76, "percent_of_heat": 1.2}, {"branch": 3, "at": "q = (1/23, 1/23, 1/19)", "equivalent_wavevectors": 12, "frequency_cm-1": 42, "speed_km_per_s": 4.5, "lifetime_ps": 16, "percent_of_heat": 1.1}, {"branch": 2, "at": "q = (0, 1/23, 1/19)", "equivalent_wavevectors": 6, "frequency_cm-1": 16, "speed_km_per_s": 2.8, "lifetime_ps": 54, "percent_of_heat": 0.9}, {"branch": 3, "at": "q = (0, 0, 1/19)", "equivalent_wavevectors": 2, "frequency_cm-1": 10, "speed_km_per_s": 2.6, "lifetime_ps": 190, "percent_of_heat": 0.9}], "heat_capacity_weighted_anharmonic_linewidth_percent_of_frequency": 3.7, "cubic_forces_at_classical_thermal_displacements_percent_of_harmonic": 24, "four_phonon_percent_of_heat_carrying_phonons_scattering": 17, "tunnelling_percent_of_conductivity": 2}, "structure": {"cell": {"a": 3.469, "c": 4.555}, "sites": [["Ge", "1a", 0, 0, 0], ["S", "1b", "1/3", "2/3", 0.2957]], "relaxed_in": "r²SCAN+rVV10", "starting_structure": "a calculated one from the Alexandria database"}, "ground_state": {"method": "r²SCAN+rVV10", "program": "dft", "energy_above_hull_meV_per_atom": 86, "magnetic_order": "none"}, "notes_on_the_results": {"notes": ["The conductivity would be 29% higher without four-phonon scattering, and 12% lower in the relaxation-time approximation.", "Our own correction for the longest sound waves, which phono3py's mesh samples poorly, gives 6% of the conductivity.", "By the fitted force constants, the lowest optical mode at Γ is 242 cm⁻¹, moving the atoms mostly perpendicular to c, with 69% of its kinetic energy on S and 31% on Ge; and the lowest mode of the waves that double the cell, at A, is 34 cm⁻¹, moving the atoms mostly perpendicular to c, with 71% of its kinetic energy on Ge and 29% on S. Under 40 cm⁻¹ the fit can be off by tens of cm⁻¹, and can hide a weak instability. A mode can be low because its atoms are heavy, so these shares needn't show which atom is held most loosely.", "A separate calculation of its harmonic spectrum, by frozen waves, found no imaginary mode at its own wavevectors.", "The remaining notes are on the crystal's structure and ground state.", "Another structure of this formula, a measured one (COD 2107064) in space group Pnma, lies 66 meV per atom below the crystal.", "At its size, the gap in r²SCAN+rVV10 is typically 20 to 40% too narrow, by our tests, and can be under half the real one."]}, "run_times": {"this_property": ["Drawing of randomly displaced supercells: 1 s on 4 vCPUs (AMD EPYC).", "r²SCAN+rVV10 single point, 44 runs: from 3 s (20 atoms, 24 k-points) to 25 s (30 atoms, 24 k-points) on 16 vCPUs, summing to 6.6 min.", "r²SCAN+rVV10 single point, 64 runs: from 10 s (18 atoms, 16 k-points) to 28 s (30 atoms, 2×2×2 k-mesh) on 4 vCPUs (Intel Xeon), summing to 20 min.", "r²SCAN DFPT permittivity and Born charges with their ground state (2 atoms, 384 k-points, further k-points of its own for the field's response): 26 s on 4 vCPUs (Intel Xeon).", "phono3py and FourPhonon, phonon Boltzmann transport with three-phonon scattering and randomly sampled four-phonon processes, after a fit of force constants to given forces (2 atoms, 10,051 three-phonon q-points): 6.7 min on 16 vCPUs (AMD EPYC).", "Together these used 4.9 vCPU-hours."]}}